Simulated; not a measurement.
{"formula": "SrMg2FeH8", "space_group": "P-3m1", "property": "infrared spectrum", "method": {"name": "r²SCAN, from the harmonic vibrations at Γ and the Born charges", "program": "dft", "known_error": "In our tests of r²SCAN on 200 measured infrared and Raman lines of 41 crystals, half of the frequencies were within 1.6% and nine in ten within 7%, soft ones worst, but no intensity was compared with a measurement."}, "notes": ["By symmetry, the optical modes are 4A1g + 5Eg, seen in Raman spectra alone; 5A2u + 6Eu, seen in infrared spectra alone; and A1u + A2g, seen in neither.", "Only a few kinds of bond are examined in naming a mode's motion, so it may also stretch others.", "The lines are at their harmonic, transverse frequencies. Stability away from Γ wasn't calculated. Intensities are areas, averaged over directions and for a mole of the formula as it's written. A relative one has the largest as 100, and is null where symmetry forbids the line. Brackets give the direction of the field that is absorbed. Only the main shares of the kinetic energy are given.", "The remaining notes are on the crystal's structure and ground state.", "The gap in r²SCAN is typically 20 to 30% too narrow, by our tests."], "structure": {"cell": {"a": 4.468, "c": 6.539}, "sites": [["Sr", "1a", 0, 0, 0], ["Mg", "2d", "1/3", "2/3", 0.3791], ["Fe", "1b", 0, 0, 0.5], ["H", "2d", "1/3", "2/3", 0.0882], ["H", "6i", 0.1611, 0.8389, 0.643]], "relaxed_in": "r²SCAN", "starting_structure": "a calculated one from the Materials Project"}, "values": {"infrared_active_lines": 11, "strongest_line_cm-1": 649, "its_intensity_km_per_mol": 3641, "total_intensity_km_per_mol": 10627, "highest_polar_longitudinal_frequency_cm-1": 1862, "lines": [{"frequency_cm-1": 115, "symmetry": "Eu (⊥ c)", "relative_intensity": 3, "raman_active": false, "kinetic_energy": "Sr 56%, Fe 24%, Mg 18%"}, {"frequency_cm-1": 163, "symmetry": "A2u (∥ c)", "relative_intensity": 6, "raman_active": false, "kinetic_energy": "Sr 53%, Fe 37%"}, {"frequency_cm-1": 242, "symmetry": "Eu (⊥ c)", "relative_intensity": 36, "raman_active": false, "kinetic_energy": "Mg 57%, Fe 41%"}, {"frequency_cm-1": 253, "symmetry": "Eg", "relative_intensity": null, "raman_active": true, "kinetic_energy": "Mg 100%"}, {"frequency_cm-1": 261, "symmetry": "A1g", "relative_intensity": null, "raman_active": true, "kinetic_energy": "Mg 98%"}, {"frequency_cm-1": 280, "symmetry": "A2g", "relative_intensity": null, "raman_active": false, "kinetic_energy": "H 100%", "motion": "turns FeH₆ groups"}, {"frequency_cm-1": 299, "symmetry": "A2u (∥ c)", "relative_intensity": 6, "raman_active": false, "kinetic_energy": "Mg 68%, Fe 28%"}, {"frequency_cm-1": 498, "symmetry": "Eg", "relative_intensity": null, "raman_active": true, "kinetic_energy": "H 100%", "motion": "turns FeH₆ groups"}, {"frequency_cm-1": 649, "symmetry": "Eu (⊥ c)", "relative_intensity": 100, "raman_active": false, "kinetic_energy": "H 99%"}, {"frequency_cm-1": 782, "symmetry": "A1u", "relative_intensity": null, "raman_active": false, "kinetic_energy": "H 100%", "motion": "bends FeH₆ groups"}, {"frequency_cm-1": 827, "symmetry": "Eg", "relative_intensity": null, "raman_active": true, "kinetic_energy": "H 100%"}, {"frequency_cm-1": 890, "symmetry": "Eu (⊥ c)", "relative_intensity": 0, "raman_active": false, "kinetic_energy": "H 98%", "motion": "bends FeH₆ groups"}, {"frequency_cm-1": 932, "symmetry": "Eu (⊥ c)", "relative_intensity": 1, "raman_active": false, "kinetic_energy": "H 98%", "motion": "bends FeH₆ groups"}, {"frequency_cm-1": 984, "symmetry": "A2u (∥ c)", "relative_intensity": 0, "raman_active": false, "kinetic_energy": "H 96%", "motion": "bends FeH₆ groups"}, {"frequency_cm-1": 1027, "symmetry": "Eg", "relative_intensity": null, "raman_active": true, "kinetic_energy": "H 100%", "motion": "bends FeH₆ groups"}, {"frequency_cm-1": 1051, "symmetry": "A1g", "relative_intensity": null, "raman_active": true, "kinetic_energy": "H 100%", "motion": "bends FeH₆ groups"}, {"frequency_cm-1": 1101, "symmetry": "A2u (∥ c)", "relative_intensity": 65, "raman_active": false, "kinetic_energy": "H 99%", "motion": "stretches Mg–H"}, {"frequency_cm-1": 1164, "symmetry": "A1g", "relative_intensity": null, "raman_active": true, "kinetic_energy": "H 98%", "motion": "stretches Mg–H"}, {"frequency_cm-1": 1749, "symmetry": "Eu (⊥ c)", "relative_intensity": 60, "raman_active": false, "kinetic_energy": "H 97%", "motion": "stretches Fe–H antisymmetrically"}, {"frequency_cm-1": 1843, "symmetry": "A2u (∥ c)", "relative_intensity": 15, "raman_active": false, "kinetic_energy": "H 97%", "motion": "stretches Fe–H antisymmetrically"}, {"frequency_cm-1": 1857, "symmetry": "Eg", "relative_intensity": null, "raman_active": true, "kinetic_energy": "H 100%", "motion": "stretches Fe–H antisymmetrically"}, {"frequency_cm-1": 1892, "symmetry": "A1g", "relative_intensity": null, "raman_active": true, "kinetic_energy": "H 100%", "motion": "stretches Fe–H symmetrically"}]}, "ground_state": {"method": "r²SCAN", "program": "dft", "energy_above_hull_meV_per_atom": 0, "magnetic_order": "none"}, "notes_on_the_results": {"notes": ["The Born charges, as means over directions and each element's atoms, are 2.32 for Sr, 1.92 for Mg, −2.53 for Fe and −0.45 for H. A line's dipole needn't follow from the mean Born charges, since their principal values run from −1.06 to −0.01 for H."]}, "run_times": {"this_property": ["r²SCAN DFPT Γ-point phonons, permittivity and Born charges with their ground state (12 atoms, 144 k-points, further k-points of its own for the field's response): 18 s on 16 vCPUs (AMD EPYC)."]}}